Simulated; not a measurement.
{"material": "MgEr on AlGaN₂(10-10)", "family": "contacts to nitride semiconductors", "design": {"semiconductor": "AlGaN2", "face": "(10-10)", "contact": "MgEr"}, "name": "MgEr on AlGaN₂(10-10)", "semiconductor": "AlGaN2", "semiconductor_face": "(10-10)", "contact": "MgEr", "contact_structure": "relaxed from COD 1524576", "contact_space_group": "Pm-3m", "spin": "none, so any magnetic order is left out", "terminating_element": null, "segregated_element": null, "method": "Periodic cells of alternating semiconductor and contact, each with two interfaces and its own orientation of the contact, which takes the strain. The learned potential PET-MAD chose each cell's endings and arrangement. Our DFT code then relaxed all but the semiconductor's middle in r²SCAN (PAW, 480 eV). That build's own runs of the bulk crystals set its energies and levels against tables of the crystals' lattices, energies of formation and HSE06 band edges. A barrier joins r²SCAN's Fermi level to the bulk's HSE06 band edges through the electrostatic potential in that middle, with spin–orbit coupling in the valence edge. It is the named face's, and the interface energy is the mean of that face's and the opposite one's. The interface energy is against the bulk semiconductor and the strained contact, whose strain energy is the learned potential's, at the chemical potentials given, which are in the middle of any range that is left free, and against the pure element for any added atoms. That with no reservoir has each cell at the potentials that favour it least, of those that the two crystals allow with the difference between the two mixed elements held as given. A relaxation has settled once its forces are under 0.12 eV/Å and the next step promises under 0.03 eV, or once they are under 0.35 eV/Å and two steps have gained under 0.03 eV.", "check_against_measurements": {"summary": "This method failed its comparison with measurements on such contacts. Against published electron barriers of 13 contacts on GaN and AlN, it was 1.16 eV off (root mean square), though studies of n-type and p-type layers differ by more than that among themselves. Within one study, the difference between two contacts was 1.00 eV off, which is worse than the 0.42 eV of predicting none. AlGaN₂, BN, most compounds and interface energies are unchecked. That comparison came before the search was made to favour stoichiometric faces, and a rerun of most of its cases was still worse than predicting none. The calculated gaps of GaN and AlN are 3.15 and 5.61 eV, against a measured 3.43 (Liu et al., MRS Proceedings) and 6.02 (Physical Review B 82, 075208, 2010). So these values are this method's, and aren't known to be a real contact's.", "properties": {}}, "notes": ["this face is nonpolar, but the ordered crystal's two sides differ, so the barrier is one side's, and is rough, as the potential's slope in the semiconductor's middle is followed in a straight line to the face", "the 4f electrons of Er are held in the core, as for a trivalent atom", "every interface is clean and at 0 K; the search lets the outer 3 to 4 Å of each crystal mix, which for a reactive metal can take up most or all of the contact, as that may be only 11 Å thick", "the search is short and can miss the lowest arrangement, and the barriers have no image lowering or band bending", "the k-mesh is shifted to leave out the zone's centre, so states at a band's very edge aren't sampled; a negative barrier means that the Fermi level lies in the band, and its size is rough", "VASP supplied the band edges' small steps from the k-mesh to the true extrema, and the spin–orbit shift", "the learned potential was given Y in place of Er", "the two mixed elements' chemical potentials differ as the energies of formation of AlN and GaN do, or as nearly as the contact allows", "in choosing the cells, any more or less N than a stoichiometric face has was priced at whichever end of the semiconductor's range of chemical potentials favours it least", "AlGaN₂ is an ordered crystal, which stands for the alloy with equal parts"], "caution": "Some of these results are doubtful; see the notes after them.", "electron_barrier_eV": 1.44, "hole_barrier_eV": 2.75, "hse06_band_gap_eV": 4.18, "interface_energy_J_per_m2": -0.62, "interface_energy_with_no_reservoir_J_per_m2": -0.34, "values_are": "means over the cells", "cells_without_a_result": 0, "barrier_standard_error_eV": 0.27, "barrier_standard_error_is": "from the 0.27 eV by which such a contact's cells usually scatter", "chemical_potentials_against_the_elements_eV": {"Al": -2.6, "Ga": -0.65, "N": -0.65, "Mg": -0.08, "Er": -0.08}, "cells": [{"contact_face": "(111)", "contact_strains_percent": [2.4, -4.2], "area_angstrom2": 48.1, "formula": "Al27Er14Ga27Mg9N56", "electron_barrier_eV": 1.44, "hole_barrier_eV": 2.75, "interface_energy_J_per_m2": -0.62, "rough_electron_barrier_at_the_opposite_face_eV": 0.58, "k_mesh": [6, 4, 1], "largest_force_eV_per_angstrom": 0.077, "relaxation_settled": true, "thickest_mixed_layer_angstrom": 1.4, "contact_atoms": 23, "contact_atoms_over_3.6_angstrom_from_the_semiconductors": 9, "structure_from_the_learned_potential": {"lattice_angstrom": [[0.0, 5.098, 0.0], [-9.436, 0.0, 0.0], [2.405, -2.339, 37.837]], "species": ["Er", "Er", "Mg", "Ga", "N", "Er", "Er", "N", "Er", "N", "Al", "Al", "Al", "N", "N", "N", "N", "N", "Ga", "Ga", "Ga", "Al", "Al", "Al", "N", "N", "N", "N", "N", "N", "Ga", "Ga", "Ga", "Al", "N", "Al", "N", "Al", "N", "Ga", "N", "Ga", "N", "Ga", "N", "Al", "N", "Al", "N", "Al", "N", "Ga", "N", "Ga", "N", "Ga", "N", "Al", "N", "Al", "N", "Al", "N", "Ga", "N", "Ga", "N", "Ga", "N", "Al", "N", "Al", "N", "Al", "N", "Ga", "N", "Ga", "N", "Ga", "N", "Al", "N", "Al", "N", "Al", "N", "Ga", "N", "Ga", "N", "Ga", "N", "Al", "Al", "N", "Al", "N", "N", "N", "Ga", "N", "Ga", "Ga", "N", "Al", "N", "Al", "N", "Al", "N", "N", "Ga", "N", "Er", "Er", "Ga", "Er", "N", "Mg", "Mg", "Er", "Er", "Mg", "Mg", "Er", "Er", "Mg", "Mg", "Er", "Er", "Mg", "Mg"], "cartesian_positions_angstrom": [[-0.594, 2.624, -16.042], [-6.226, 5.057, -15.364], [-2.718, 5.005, -14.968], [0.027, 5.008, -14.319], [-6.332, 0.63, -13.283], [-7.843, 2.344, -13.228], [-4.686, 2.177, -13.207], [-3.127, 0.663, -13.128], [-1.604, 2.276, -13.021], [-6.304, 3.139, -11.505], [-6.295, 5.049, -11.489], [-9.425, 4.985, -11.413], [-3.151, 5.043, -11.417], [-3.134, 3.141, -11.416], [-9.435, 3.074, -11.42], [-7.857, 0.524, -10.519], [-4.741, 0.55, -10.512], [-1.559, 0.534, -10.491], [-4.73, 2.533, -10.392], [-7.852, 2.498, -10.382], [-1.573, 2.508, -10.304], [-7.857, 5.088, -8.643], [-4.727, 5.1, -8.649], [-1.569, 5.096, -8.62], [-7.859, 3.196, -8.629], [-4.725, 3.207, -8.628], [-1.571, 3.209, -8.578], [-3.151, 0.577, -7.745], [-9.428, 0.573, -7.741], [-6.294, 0.575, -7.743], [-6.29, 2.534, -7.695], [-9.423, 2.531, -7.683], [-3.161, 2.536, -7.687], [-6.291, 0.008, -5.895], [-6.291, 3.213, -5.912], [-3.147, 0.009, -5.893], [-3.148, 3.215, -5.908], [-9.433, 0.008, -5.891], [-9.434, 3.214, -5.906], [-7.864, 2.55, -4.994], [-7.864, 0.584, -4.994], [-4.718, 2.55, -4.994], [-4.718, 0.584, -4.994], [-1.573, 2.55, -4.994], [-1.573, 0.584, -4.994], [-4.718, 0.012, -3.178], [-4.718, 3.217, -3.178], [-1.573, 0.012, -3.178], [-1.573, 3.217, -3.178], [-7.864, 0.012, -3.178], [-7.864, 3.217, -3.178], [-6.291, 2.55, -2.27], [-6.291, 0.584, -2.27], [-3.145, 2.55, -2.27], [-3.145, 0.584, -2.27], [-9.436, 2.55, -2.27], [-9.436, 0.584, -2.27], [-3.145, 0.012, -0.454], [-3.145, 3.217, -0.454], [-9.436, 0.012, -0.454], [-9.436, 3.217, -0.454], [-6.291, 0.012, -0.454], [-6.291, 3.217, -0.454], [-4.718, 2.55, 0.454], [-4.718, 0.584, 0.454], [-1.573, 2.55, 0.454], [-1.573, 0.584, 0.454], [-7.864, 2.55, 0.454], [-7.864, 0.584, 0.454], [-1.573, 0.012, 2.27], [-1.573, 3.217, 2.27], [-7.864, 0.012, 2.27], [-7.864, 3.217, 2.27], [-4.718, 0.012, 2.27], [-4.718, 3.217, 2.27], [-3.145, 2.55, 3.178], [-3.145, 0.584, 3.178], [-9.436, 2.55, 3.178], [-9.436, 0.584, 3.178], [-6.291, 2.55, 3.178], [-6.291, 0.584, 3.178], [-9.436, 0.012, 4.994], [-9.436, 3.217, 4.994], [-6.291, 0.012, 4.994], [-6.291, 3.217, 4.994], [-3.145, 0.012, 4.994], [-3.145, 3.217, 4.994], [-1.567, 2.554, 5.89], [-1.564, 0.59, 5.904], [-7.867, 2.556, 5.908], [-7.871, 0.585, 5.93], [-4.721, 2.55, 5.878], [-4.72, 0.59, 5.9], [-1.554, 5.107, 7.695], [-4.714, 5.107, 7.694], [-4.731, 3.216, 7.692], [-7.879, 5.105, 7.741], [-1.548, 3.218, 7.716], [-7.879, 3.212, 7.753], [-3.116, 0.602, 8.573], [-3.144, 2.559, 8.565], [-6.305, 0.591, 8.625], [-6.287, 2.552, 8.613], [-0.01, 2.562, 8.68], [-0.01, 0.592, 8.715], [-3.106, 5.118, 10.349], [-3.205, 3.253, 10.346], [-6.194, 5.098, 10.404], [-6.219, 3.226, 10.436], [-0.147, 5.074, 10.504], [-0.063, 3.218, 10.503], [-4.642, 0.646, 11.169], [-4.68, 2.559, 11.318], [-1.651, 0.398, 11.588], [-1.781, 2.721, 11.864], [-7.849, 2.817, 11.808], [-7.479, 0.269, 12.858], [-4.401, 0.163, 13.289], [-4.117, 2.848, 13.269], [-0.808, 0.228, 13.73], [-6.042, 2.726, 14.369], [-3.074, 2.765, 15.307], [-7.529, 0.202, 15.585], [-9.321, 2.756, 15.616], [-4.538, 0.223, 16.7], [-6.268, 2.765, 17.601], [-1.345, 0.219, 17.317], [-7.679, 0.219, 18.773], [-3.154, 2.76, 18.687], [-4.574, 0.213, 19.933], [-9.5, 2.777, 19.453], [-6.413, 2.813, 20.639], [-1.528, 0.196, 21.174]]}, "structure_relaxed_in_r2scan": {"lattice_angstrom": [[0.0, 5.098, 0.0], [-9.436, 0.0, 0.0], [2.376, -2.336, 37.45]], "species": ["Er", "Er", "Mg", "Ga", "N", "Er", "Er", "N", "Er", "N", "Al", "Al", "Al", "N", "N", "N", "N", "N", "Ga", "Ga", "Ga", "Al", "Al", "Al", "N", "N", "N", "N", "N", "N", "Ga", "Ga", "Ga", "Al", "N", "Al", "N", "Al", "N", "Ga", "N", "Ga", "N", "Ga", "N", "Al", "N", "Al", "N", "Al", "N", "Ga", "N", "Ga", "N", "Ga", "N", "Al", "N", "Al", "N", "Al", "N", "Ga", "N", "Ga", "N", "Ga", "N", "Al", "N", "Al", "N", "Al", "N", "Ga", "N", "Ga", "N", "Ga", "N", "Al", "N", "Al", "N", "Al", "N", "Ga", "N", "Ga", "N", "Ga", "N", "Al", "Al", "N", "Al", "N", "N", "N", "Ga", "N", "Ga", "Ga", "N", "Al", "N", "Al", "N", "Al", "N", "N", "Ga", "N", "Er", "Er", "Ga", "Er", "N", "Mg", "Mg", "Er", "Er", "Mg", "Mg", "Er", "Er", "Mg", "Mg", "Er", "Er", "Mg", "Mg"], "cartesian_positions_angstrom": [[-0.795, 2.628, -16.032], [-6.29, 5.045, -15.273], [-2.808, 4.988, -14.906], [-0.042, 5.0, -14.285], [-6.337, 0.687, -13.24], [-7.886, 2.318, -13.331], [-4.694, 2.187, -13.246], [-3.136, 0.704, -13.063], [-1.597, 2.235, -12.996], [-6.295, 3.161, -11.51], [-6.3, 5.07, -11.49], [-9.419, 5.025, -11.404], [-3.156, 5.063, -11.391], [-3.136, 3.169, -11.395], [-9.436, 3.112, -11.405], [-7.849, 0.547, -10.481], [-4.747, 0.571, -10.479], [-1.558, 0.566, -10.453], [-4.735, 2.551, -10.421], [-7.838, 2.522, -10.428], [-1.574, 2.542, -10.319], [-7.854, 5.1, -8.652], [-4.731, 5.112, -8.656], [-1.567, 5.113, -8.624], [-7.856, 3.203, -8.633], [-4.725, 3.215, -8.626], [-1.57, 3.222, -8.567], [-3.152, 0.586, -7.731], [-9.425, 0.582, -7.725], [-6.293, 0.583, -7.726], [-6.291, 2.541, -7.71], [-9.416, 2.54, -7.699], [-3.162, 2.545, -7.699], [-6.291, 0.01, -5.903], [-6.291, 3.212, -5.906], [-3.148, 0.011, -5.903], [-3.148, 3.215, -5.9], [-9.433, 0.01, -5.9], [-9.433, 3.213, -5.9], [-7.864, 2.55, -4.994], [-7.864, 0.584, -4.994], [-4.718, 2.55, -4.994], [-4.718, 0.584, -4.994], [-1.573, 2.55, -4.994], [-1.573, 0.584, -4.994], [-4.718, 0.012, -3.178], [-4.718, 3.217, -3.178], [-1.573, 0.012, -3.178], [-1.573, 3.217, -3.178], [-7.864, 0.012, -3.178], [-7.864, 3.217, -3.178], [-6.291, 2.55, -2.27], [-6.291, 0.584, -2.27], [-3.145, 2.55, -2.27], [-3.145, 0.584, -2.27], [-9.436, 2.55, -2.27], [-9.436, 0.584, -2.27], [-3.145, 0.012, -0.454], [-3.145, 3.217, -0.454], [-9.436, 0.012, -0.454], [-9.436, 3.217, -0.454], [-6.291, 0.012, -0.454], [-6.291, 3.217, -0.454], [-4.718, 2.55, 0.454], [-4.718, 0.584, 0.454], [-1.573, 2.55, 0.454], [-1.573, 0.584, 0.454], [-7.864, 2.55, 0.454], [-7.864, 0.584, 0.454], [-1.573, 0.012, 2.27], [-1.573, 3.217, 2.27], [-7.864, 0.012, 2.27], [-7.864, 3.217, 2.27], [-4.718, 0.012, 2.27], [-4.718, 3.217, 2.27], [-3.145, 2.55, 3.178], [-3.145, 0.584, 3.178], [-9.436, 2.55, 3.178], [-9.436, 0.584, 3.178], [-6.291, 2.55, 3.178], [-6.291, 0.584, 3.178], [-9.436, 0.012, 4.994], [-9.436, 3.217, 4.994], [-6.291, 0.012, 4.994], [-6.291, 3.217, 4.994], [-3.145, 0.012, 4.994], [-3.145, 3.217, 4.994], [-1.565, 2.553, 5.904], [-1.564, 0.591, 5.894], [-7.868, 2.555, 5.922], [-7.87, 0.586, 5.918], [-4.72, 2.549, 5.888], [-4.719, 0.59, 5.886], [-1.551, 5.112, 7.705], [-4.711, 5.108, 7.696], [-4.724, 3.217, 7.686], [-7.88, 5.11, 7.747], [-1.545, 3.222, 7.711], [-7.878, 3.215, 7.749], [-3.118, 0.602, 8.56], [-3.137, 2.557, 8.58], [-6.296, 0.594, 8.604], [-6.284, 2.553, 8.622], [-0.01, 2.569, 8.709], [-0.009, 0.597, 8.701], [-3.104, 5.122, 10.359], [-3.191, 3.252, 10.338], [-6.191, 5.107, 10.396], [-6.223, 3.234, 10.423], [-0.14, 5.101, 10.522], [-0.068, 3.23, 10.517], [-4.645, 0.642, 11.166], [-4.678, 2.562, 11.323], [-1.664, 0.458, 11.534], [-1.791, 2.715, 11.86], [-7.84, 2.89, 11.807], [-7.551, 0.34, 12.718], [-4.43, 0.161, 13.275], [-4.065, 2.888, 13.214], [-0.888, 0.246, 13.741], [-5.996, 2.736, 14.372], [-3.082, 2.774, 15.221], [-7.551, 0.217, 15.384], [-9.33, 2.766, 15.805], [-4.613, 0.232, 16.548], [-6.253, 2.774, 17.487], [-1.448, 0.235, 17.201], [-7.772, 0.221, 18.439], [-3.193, 2.779, 18.566], [-4.721, 0.245, 19.76], [-9.526, 2.778, 19.242], [-6.494, 2.852, 20.479], [-1.656, 0.205, 20.843]]}}], "notes_on_the_results": {"notes": ["a negative interface energy may mean that the two crystals gain by reacting, or may come from where a free chemical potential was put in its range. The barrier is that of the arrangements found, and another search could give a different one", "the search could add or remove atoms at the chemical potentials given, as if from a reservoir, and the interface energy includes what that gained; had the two crystals been their only source, with pure elements left over or the alloy's proportions shifted, the same cells would give −0.34 J/m², or less if those elements reacted in turn", "the bulk lattices, and any relaxation that isn't's, with its printed forces, are from older builds, which hold a lanthanide's 4f shell in the core by other PAW files: pslibrary's, with an added f projector"]}, "run_times": ["structure search with the learned potential PET-MAD (133 atoms): 756 s on 16 vCPUs (AMD EPYC).", "r²SCAN relaxation in our DFT code (133 atoms): 389 s on 16 vCPUs (AMD EPYC).", "r²SCAN single point of a contact's cell in our DFT code (133 atoms): 97 s on 16 vCPUs (AMD EPYC).", "r²SCAN single point of the bulk semiconductor in our DFT code (4 atoms): 4 s on 16 vCPUs (AMD EPYC).", "r²SCAN single points of the bulk references in our DFT code, 3 runs (2 to 4 atoms): 4 to 7 s each on 8 vCPUs (AMD EPYC, Intel Xeon).", "r²SCAN single points of the bulk references in our DFT code, 4 runs (1 to 4 atoms): 4 to 7 s each on 16 vCPUs (AMD EPYC, Intel Xeon)."]}